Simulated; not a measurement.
{"property": "migration barrier, by several methods", "host": "SiC", "host_structure": "4H", "defect": "interstitial N", "charge": 0, "unpaired_electrons": 1, "definition": "The highest point of the lowest path that was found on which the guest can travel without end in at least one direction, counted from the defect's lowest form (a form is a relaxed local minimum), at a fixed charge and spin. As for diffusion in equilibrium, the path needn't pass through that form, though a guest that starts there has to get out of it first. The guest may take a host atom's site while that atom stays beside it (within 3.3 Å for the lowest form, unless the path has a lower one, and about 4.7 Å on the way, or 0.3 Å more in the larger cell). It leaves out the energy to form the defect, and any trapping at others. That path is r²SCAN's, for travel within the (0 0 1) plane. A rough first look in r²SCAN tried the charges +3, +1, 0 and −1. This one was taken as the lowest of those over part of the gap. It needn't be the stable one at a given Fermi level.", "in_every_method": "The structures are r²SCAN's, in fixed supercells on the host's r²SCAN lattice, and the other methods' values are at those. A method shares the doubts of those that it builds on. There is no zero-point, thermal or spin–orbit term, and the two functionals have no added dispersion term. The number of unpaired electrons is held.", "check_against_measurements": "Only the two functionals were set against measurements of anything like this defect. The search can miss a lower form or path, which no later method would mend, and a measured barrier can include trapping or be along a harder direction.", "methods": [{"method": "r²SCAN", "program": "dft", "how": "Plane-wave PAW DFT, on the host's r²SCAN lattice, with the supercell fixed and all atoms free. Forms were relaxed from many starts and joined by climbing-image elastic bands, in r²SCAN at 420 eV, in 96 sites with one mean-value k-point. The search then went on from its low forms and hops in 400 sites with one mean-value k-point. In all it took 145 relaxations and 122 bands in r²SCAN. r²SCAN's barrier is from single points on the deciding structures, at 520 eV with 2×2×2 k-points. Those runs were made earlier, and aren't among the times below.", "known_error": "It missed 10 loosely measured barriers of interstitials, most in nitrides, by 0.43 eV on average (at worst 1.15 too low).", "barrier_eV": 2.44}, {"method": "HSE06", "program": "dft", "how": "r²SCAN's value, plus the change from r²SCAN to HSE06 in self-consistent single points, in 96 sites at 520 eV with one mean-value k-point.", "known_error": "With its own structures it did about as well as r²SCAN on those.", "barrier_eV": 2.57}, {"method": "RPA+ on r²SCAN's orbitals", "program": "dft", "how": "r²SCAN's value, plus the change from r²SCAN to exact exchange with random-phase correlation and a local short-range correction, evaluated once on r²SCAN's orbitals. That is for the whole cell of 96 sites at 500 eV, without the cores' correlation, at the one k-point (½, ½, 0).", "known_error": "It wasn't checked on this sort of defect, and was no nearer than r²SCAN to other guests' measured barriers. Another k-point moved its change by up to 0.24 eV in a test with a small gap, and by 0.03 or less in four others.", "doubts": ["Some of these results are doubtful; see the notes after them."], "barrier_eV": 2.42, "each_run_with_its_scf": ["12.0 minutes on 32 vCPUs, with 23 GiB", "15.2 minutes on 32 vCPUs, with 23 GiB"], "notes_on_the_results": {"doubts": ["The program warned of lost_moment, as given below."]}}, {"method": "RPA+ on HSE06's orbitals", "program": "dft", "how": "HSE06's value, plus the change from HSE06 to exact exchange with random-phase correlation and a local short-range correction, evaluated once on HSE06's orbitals. That is for the whole cell of 96 sites at 500 eV, without the cores' correlation, at the one k-point (½, ½, 0).", "known_error": "It wasn't checked on this sort of defect, and was no nearer than r²SCAN to other guests' measured barriers. Other k-points moved its change by up to 0.05 eV in five hops in Si and Ge.", "doubts": ["Some of these results are doubtful; see the notes after them."], "barrier_eV": 2.44, "each_run_with_its_scf": ["18.4 minutes on 32 vCPUs, with 31 GiB", "17.6 minutes on 32 vCPUs, with 31 GiB"], "notes_on_the_results": {"doubts": ["The program warned of lost_moment, as given below."]}}, {"method": "CCSD(T) embedded in RPA+", "program": "dft", "how": "The value in RPA+ on HSE06's orbitals, plus the change when coupled cluster with singles, doubles and perturbative triples replaces it for 37 electrons on and around 1 N, 4 Si and 4 C, in the same cell and at the same k-point. It keeps about 8 to 11 virtual natural orbitals for each occupied one, with an MP2 correction for more. The rest of the crystal stays in RPA+.", "known_error": "It wasn't checked on this sort of defect, and was no nearer than r²SCAN to other guests' measured barriers. A larger region or more virtual orbitals moved it by up to 0.03 eV in five simple closed-shell hops.", "doubts": ["Some of these results are doubtful; see the notes after them."], "barrier_eV": 2.44, "each_run_with_its_scf_and_rpa": ["36.6 minutes on 32 vCPUs, with 38 GiB", "34.9 minutes on 32 vCPUs, with 39 GiB"], "notes_on_the_results": {"doubts": ["The program warned of lost_moment, as given below."]}}], "warnings_in_those_runs": {"lost_moment": "An atom or the cell lost its initial magnetic moment.", "correlation_precision": "With these settings, the correlated method runs partly below double precision."}, "structures": {"about": "r²SCAN's places in the smaller cell, in Å, of the atoms near the change, at the minimum and then at the saddle, where like atoms are paired by nearness. The saddle needn't lie beside the minimum, so the arrows needn't show a single hop, and an atom's periodic image may be nearer to the guest than the place that is shown. A star marks CCSD(T)'s region.", "unit_cell_ang": [[3.078, 0.0, 0.0], [-1.539, 2.665, 0.0], [0.0, 0.0, 10.077]], "supercell_ang": [[0.0, 0.0, 10.077], [0.0, 10.661, 0.0], [-9.233, -5.33, 0.0]], "atoms": ["N* 0.00 0.00 0.00 → -0.36 0.20 -0.61", "Si* 0.40 -0.24 -1.62 → 0.89 -0.52 -1.36", "C* 0.97 -0.57 0.79 → 0.76 -0.44 0.56", "Si* -1.20 0.69 1.01 → -1.07 0.61 0.96", "C* 2.04 0.58 -2.06 → 2.15 0.57 -2.08", "C* 0.52 -2.06 -2.06 → 0.57 -2.15 -2.08", "C* -1.12 0.64 -2.19 → -1.35 0.77 -2.19", "Si* -2.59 -0.29 -1.46 → -2.64 -0.29 -1.42", "Si* -1.05 2.38 -1.46 → -1.07 2.42 -1.42", "C -2.65 -0.29 0.44 → -2.64 -0.30 0.48", "C -1.08 2.44 0.45 → -1.06 2.43 0.48", "Si 2.27 0.59 1.21 → 2.15 0.60 1.14", "Si 0.62 -2.27 1.21 → 0.55 -2.17 1.14", "Si 2.05 -2.97 -1.41 → 2.10 -3.04 -1.42", "Si 3.59 -0.30 -1.41 → 3.67 -0.30 -1.42", "Si -1.06 0.60 -4.02 → -1.03 0.59 -3.99", "Si 2.07 0.58 -3.95 → 2.07 0.58 -3.97", "Si 0.52 -2.09 -3.95 → 0.53 -2.09 -3.97", "Si 2.05 2.34 -1.41 → 2.05 2.34 -1.41", "Si -1.01 -2.95 -1.41 → -1.01 -2.95 -1.41", "C -0.99 0.57 2.90 → -1.01 0.57 2.92", "C 2.07 2.32 0.49 → 2.05 2.35 0.48", "C -0.98 -2.96 0.49 → -1.01 -2.96 0.48", "C 3.59 -2.08 -2.04 → 3.60 -2.09 -2.05"]}, "run_times": ["r²SCAN single point, in the DFT code, 2 runs (97 atoms): 12 s each on 16 vCPUs (AMD EPYC).", "HSE06 single point, in the DFT code, 2 runs (97 atoms): 59 to 61 s each on 16 vCPUs (AMD EPYC).", "RPA+ single point on r²SCAN's orbitals, in the DFT code, 2 runs (97 atoms): 723 to 912 s each on 32 vCPUs (AMD EPYC).", "RPA+ single point on HSE06's orbitals, in the DFT code, 2 runs (97 atoms): 1,056 to 1,109 s each on 32 vCPUs (AMD EPYC).", "CCSD(T) within RPA+ single point on HSE06's orbitals, in the DFT code, 2 runs (97 atoms): 2,094 to 2,199 s each on 32 vCPUs (AMD EPYC)."]}